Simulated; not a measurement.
{"formula": "Li2CaThTe4", "space_group": "P2/m", "property": "effective masses", "method": {"name": "r²SCAN+rVV10 without spin–orbit coupling or phonons, as the bare bands' conductivity masses, averaged over each edge's carriers at 300 K", "program": "The DFT code and BoltzTraP2 26.3.1", "known_error": "We have no test on the bands of thorium, whose masses depend strongly on the functional."}, "notes": ["A carrier's mass is the harmonic mean over directions.", "The distance to the next band is the least at one k-point, among the states within 0.1 eV of the edge.", "In reality an actinide's 5f bands are much changed by spin–orbit coupling and by correlation, which are left out, so the figures for any edge that is made of them are only a rough guide.", "The remaining notes are on the crystal's structure and ground state.", "The gap in r²SCAN+rVV10 is typically 20 to 30% too narrow, by our tests.", "With spin–orbit coupling a gap in r²SCAN+rVV10 is usually too narrow, so it needn't be nearer the real one than the gap without."], "values": {"electron_mass_mₑ": 0.59, "electron_masses_by_direction_mₑ": {"along b": 0.41, "along [101]": 0.42, "at 2° from [10−1]": 3.4}, "electron_density_of_states_mass_mₑ": 0.77, "effective_density_of_conduction_states_at_300_K_per_cm3": 1.7e+19, "conduction_bottom_at": "Γ", "distance_to_the_next_conduction_band_eV": 1.01, "hole_mass_mₑ": 0.81, "hole_masses_by_direction_mₑ": {"at 4° from the normal to the bc plane": 0.38, "at 4° from c": 1.8, "along b": 2.0}, "hole_density_of_states_mass_mₑ": 2.0, "effective_density_of_valence_states_at_300_K_per_cm3": 7.3e+19, "valence_top_at": "Γ", "distance_to_the_next_valence_band_eV": 0.11}, "structure": {"cell": {"a": 7.447, "b": 4.463, "c": 7.626, "beta": 109.39}, "sites": [["Li", "1a", 0, 0, 0], ["Li", "1f", 0, 0.5, 0.5], ["Ca", "1e", 0.5, 0.5, 0], ["Th", "1g", 0.5, 0, 0.5], ["Te", "2m", 0.2422, 0, 0.7451], ["Te", "2n", 0.2389, 0.5, 0.2511]], "relaxed_in": "r²SCAN+rVV10", "starting_structure": "a calculated one from the Alexandria database"}, "ground_state": {"method": "r²SCAN+rVV10", "program": "dft", "energy_above_hull_meV_per_atom": 20, "magnetic_order": "none"}, "run_times": {"this_property": ["r²SCAN+rVV10 single point with band energies, 5 runs (8 atoms, 45 k-points): from 8 s (bands at 72 k-points) to 21 s (bands at 320 k-points) on 16 vCPUs (Intel Xeon), summing to 66 s.", "r²SCAN+rVV10 single point with band energies, 2 runs (8 atoms, 45 k-points): 14 s (bands at 5 k-points) and 14 s (bands at 1 k-point) on 4 vCPUs (Intel Xeon).", "BoltzTraP2, band interpolation and Boltzmann transport (8 atoms, 5 bands, 597 irreducible k-points): 18 s on 4 vCPUs (AMD EPYC).", "Together these used 21 vCPU-minutes."]}}